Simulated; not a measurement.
{"material": "A free film of polar orthorhombic (Pca2₁) Hf0.5Zr0.5O2 with (001) faces, 6 layers of cations thick, with its lattice free, with 1 × (OH⁻ added on the polarisation's positive face and H⁺ added on its negative one) in the cell", "series": ["A free film of polar orthorhombic (Pca2₁) Hf0.5Zr0.5O2 with (001) faces, 6 layers of cations thick, with 1 × (OH⁻ added on the polarisation's positive face and H⁺ added on its negative one) in the cell. What changes is the strain.", "A free film of polar orthorhombic (Pca2₁) Hf0.5Zr0.5O2 with (001) faces, 6 layers of cations thick, with its lattice free. What changes is what cancels the polarisation's bound charge.", "A free film of a compound in the phase polar orthorhombic (Pca2₁) with (001) faces, 6 layers of cations thick, with its lattice free, with 1 × (OH⁻ added on the polarisation's positive face and H⁺ added on its negative one) in the cell. What changes is the compound."], "method": "Plane-wave PAW DFT in VASP 6.6.1, with static nuclei and a 600 eV cutoff, on a neutral periodic film of Zr6Hf6O25H2 with 14 Å of vacuum and a dipole correction. It was cut from the crystal's r²SCAN+rVV10 structure (indexed on a cell of 5.249, 5.038 and 5.061 Å at 90.0°, 90.0° and 90.0°), with a face of 5.038 × 5.249 Å at 90.0°. Hf and Zr fill alternate planes, which cross the film. Energies are on a 2×2 k-mesh that is shifted off Γ. Levels are on a 2×2 one with Γ, which can miss a band's edge, and so are HSE06's energies, as differences from r²SCAN+rVV10's. One-shot HSE06 is HSE06's energy and levels on r²SCAN+rVV10's orbitals, without self-consistency. There is no vibrational energy, substrate or electrode. It began as the film that was found at that lattice with the help of the learned potential PET-MAD, whose search is in its own record, and r²SCAN+rVV10 then relaxed its atoms and its face's cell, with steps from PET-MAD. Areas are those before that, and its bonds are compared with the crystal's with that strain undone. Every atom was free, with no symmetry. The other functionals' values are single points on that structure and on its crystal's. By our own marks, a film keeps its phase if at most a twentieth of its middle layers' bonds break, as few are new, and as vectors they lie within 0.35 Å of the crystal's on average. A bond that moves by over 1.2 Å counts as broken.", "known_errors": ["We have no measured energy for this sort of ending.", "The crystals' ionisation energies in HSE06, one-shot or self-consistent, against 9 from photoemission on oxides and GaN: 7% off on average (our mark is 10%), and 3 are too large in size; the changes between them are 71% off (mark 50%), and 24 of 27 go the right way. This missed our marks.", "A search with twice the effort, from another seed, found a lower form, by over 0.02 J/m², in 3 of 34 films with an ending or moved ions that keep their phase. The largest gain was 0.09 J/m², or 8% of their mean surface energy.", "The records give the forms so found, but a film with no such start may have missed as much.", "With hydrogen on the faces, the levels depend on which of several nearly tied arrangements is lowest. In 33 of our first 94 watered films with several forms, those within 0.1 eV of each other differed by over 0.5 eV in the vacuum's step, and by up to 1.9 eV, or 30% of an ionisation energy.", "In PBEsol, Quantum ESPRESSO's energies for each area differ from VASP's by 1.1% on average, in 82 of our bare films.", "On average over the 306 of our bare Hf0.5Zr0.5O2 films that had both, one-shot HSE06 differs from self-consistent HSE06 by 0.2% in the energy for each area, +0.05 eV (+0.6%) in the ionisation energy and +0.13 eV (+2.4%) in the gap."], "doubts": ["Some of these results are doubtful; see the notes after them."], "thickness_at_the_crystal's_density_nm": 1.52, "r²SCAN+rVV10_phase": "Of the 42 bonds that its middle has as cut, it has broken 0, and it has made 0 new. As vectors they lie 0.06 Å from the crystal's. The coordination there is 6.8. So it keeps its phase.", "energies": {"about": "The film's energy over that of its crystal and the gases, for the area of its two faces, so it's their mean. The cell takes up 1 H2O, as free molecules at 0 K.", "surface_energy_J_per_m2": {"r²SCAN+rVV10": 1.428, "r²SCAN": 1.24, "PBEsol": 1.154, "LDA": 1.25, "one-shot HSE06": 1.169, "HSE06": 1.166, "spread_as_percent_of_the_main_value": 19}, "the_compound's_usual_phase": "monoclinic (P2₁/c)", "the_film's_energy_over_that_phase's_crystal_and_the_gases_meV_per_cation": {"r²SCAN+rVV10": 432.3, "r²SCAN": 396.4, "PBEsol": 373.2, "LDA": 387.6, "one-shot HSE06": 388.4, "HSE06": 387.9}, "its_own_crystal's_part_of_that_meV_per_cation": {"r²SCAN+rVV10": 39.3, "r²SCAN": 55.3, "PBEsol": 55.8, "LDA": 43.9, "one-shot HSE06": 66.7, "HSE06": 67.1}, "energy_of_the_change_from_the_bare_film_eV": {"for": "each pair of charges", "r²SCAN+rVV10": 0.419, "r²SCAN": 0.761, "PBEsol": 0.742, "LDA": 0.104, "one-shot HSE06": 1.166, "HSE06": 1.165, "methods_agree_on_the_sign": "yes"}}, "r²SCAN+rVV10_stress": {"principal_strains_percent": [1.22, -1.71], "energy_gained_by_freeing_the_lattice_meV_per_cation": 11.9}, "r²SCAN+rVV10_polarisation": {"the_crystal's_bound_charge_by_formal_charges": "0.91 e on each face of the cell (55 μC/cm²), positive on the bottom", "opposite_charge_of_the_moved_ions_e": 1, "cations'_mean_shift_against_the_anions_along_x_y_and_the_normal_A": {"in_the_crystal": [0.0, 0.0, -0.289], "in_the_film's_middle": [-0.001, -0.002, -0.319]}, "about_that_shift": "The film's is the crystal's, plus the mean change in each middle cation's offset from the centre of the 8 anions that are its nearest in the unstrained crystal.", "that_shift_in_the_middle_along_the_crystal's_as_percent_of_it": 110}, "levels_eV": {"the_top's_vacuum_over_the_bottom's": {"r²SCAN+rVV10": -0.18, "r²SCAN": -0.18, "PBEsol": -0.2, "LDA": -0.21, "HSE06": -0.25}, "about_the_edges": "Against the vacuum beside each face. The film's own edges are its last filled and first empty levels, wherever in the film they lie. The crystal's edges are those of the bulk, placed by the mean potential at the middle layers' cations, so they leave out surface states and confinement.", "the_film's_own_edges": {"r²SCAN+rVV10": {"top": {"ionisation_energy": 6.29, "electron_affinity": 2.43}, "bottom": {"ionisation_energy": 6.48, "electron_affinity": 2.62}, "gap": 3.86}, "one-shot HSE06": {"top": {"ionisation_energy": 7.08, "electron_affinity": 1.94}, "bottom": {"ionisation_energy": 7.27, "electron_affinity": 2.13}, "gap": 5.14}, "HSE06": {"top": {"ionisation_energy": 7.04, "electron_affinity": 1.93}, "bottom": {"ionisation_energy": 7.29, "electron_affinity": 2.18}, "gap": 5.1}}, "the_crystal's_edges": {"r²SCAN+rVV10": {"top": {"ionisation_energy": 6.61, "electron_affinity": 2.03}, "bottom": {"ionisation_energy": 6.81, "electron_affinity": 2.23}, "gap": 4.58}, "one-shot HSE06": {"top": {"ionisation_energy": 7.37, "electron_affinity": 1.54}, "bottom": {"ionisation_energy": 7.56, "electron_affinity": 1.73}, "gap": 5.83}, "HSE06": {"top": {"ionisation_energy": 7.29, "electron_affinity": 1.57}, "bottom": {"ionisation_energy": 7.54, "electron_affinity": 1.82}, "gap": 5.73}}}, "r²SCAN+rVV10_structure": {"about": "Coordinations are Hoppe's effective ones, with their weighted bond lengths. An anion's charge is Bader's, with its hydrogens'. A face's anions are those down to 1.2 Å under its outer layer of cations.", "space_group_within_0.05_A": "P1", "its_cut_leaves_two_like_faces": false, "the_crystal": {"coordination": 6.8, "bond_A": 2.139, "bader_charge_e": 2.67, "anions": ["4 O on 3 cations at 2.11 Å, -1.33 e", "4 O on 4 cations at 2.18 Å, -1.34 e"]}, "layers_of_cations_from_the_top": {"coordination": [5.7, 6.6, 6.8, 6.7, 6.8, 5.6], "bond_A": [2.099, 2.138, 2.138, 2.137, 2.141, 2.085], "bader_charge_e": [2.62, 2.67, 2.67, 2.67, 2.67, 2.63]}, "spacings_between_them_A": [2.501, 2.547, 2.522, 2.526, 2.432], "their_changes_from_the_crystal's_percent": [-1.2, 0.7, -0.3, -0.2, -3.9], "each_face's_anions_and_any_foreign_ones_inside": {"top": ["1 O on 2 cations at 2.00 Å, -1.24 e", "2 O on 3 cations at 2.16 Å, -1.35 e", "1 OH on 2 cations at 2.19 Å, -0.68 e"], "bottom": ["2 O on 2 cations at 2.00 Å, -1.29 e", "1 O on 4 cations at 2.21 Å, -1.36 e", "1 OH on 2 cations at 2.23 Å, -0.70 e"]}, "cell_A": [[4.981, 0.059, 0.0], [0.06, 5.282, 0.0], [0.0, 0.0, 29.9]], "fractional_positions": {"H": "0.4631 0.8802 0.7667; 0.7163 0.9062 0.2333", "O": "0.5396 0.7819 0.7425; 0.4826 0.2742 0.7382; 0.0717 0.8718 0.6800; 0.9364 0.3652 0.6792; 0.5474 0.7372 0.6574; 0.4617 0.2381 0.6538; 0.0802 0.6294 0.5936; 0.9254 0.1272 0.5922; 0.5413 0.7674 0.5727; 0.4564 0.2634 0.5716; 0.9176 0.3722 0.5095; 0.0718 0.8731 0.5079; 0.5421 0.7380 0.4881; 0.4542 0.2350 0.4863; 0.9169 0.1226 0.4252; 0.0824 0.6246 0.4249; 0.5438 0.7631 0.4037; 0.4512 0.2595 0.4009; 0.9135 0.3774 0.3447; 0.0953 0.8944 0.3442; 0.5653 0.7431 0.3213; 0.4724 0.2362 0.3120; 0.1276 0.6022 0.2735; 0.9393 0.1360 0.2561; 0.5726 0.7824 0.2365", "Zr": "0.2951 0.5174 0.6993; 0.7388 0.4680 0.6136; 0.2660 0.5323 0.5293; 0.7346 0.4673 0.4448; 0.2713 0.5354 0.3593; 0.7679 0.4723 0.2789", "Hf": "0.7072 0.0406 0.6974; 0.2612 0.9618 0.6158; 0.7234 0.0338 0.5298; 0.2675 0.9635 0.4455; 0.7278 0.0335 0.3621; 0.2632 0.9486 0.2798"}}, "notes_on_the_results": {"doubts": ["The bare film leaves this phase, so the energy of the change from it includes that, and is only rough. "]}, "run_times": ["a crystal's r²SCAN+rVV10 relaxation in VASP, with steps from PET-MAD, 2 runs (12 atoms): 219 to 255 s each on 16 vCPUs (AMD EPYC).", "a search of the faces with the learned potential PET-MAD, 5 runs (36 to 39 atoms): 227 to 459 s each on 16 vCPUs (AMD EPYC).", "a film's r²SCAN+rVV10 relaxation in VASP, with steps from PET-MAD, 18 runs (36 to 39 atoms): 615 to 4,136 s each on 16 vCPUs (AMD EPYC, Intel Xeon).", "relaxations with the learned potential PET-MAD, 5 runs (36 to 39 atoms): 24 to 91 s each on 8 vCPUs (AMD EPYC, Intel Xeon).", "a film's single points in VASP, in r²SCAN+rVV10, r²SCAN, PBEsol and the LDA, with Bader's charges by critic2, 2 runs (36 to 39 atoms): 578 to 936 s each on 16 vCPUs (AMD EPYC, Intel Xeon).", "a film's one-shot HSE06 single point in VASP, after one in r²SCAN+rVV10, 2 runs (36 to 39 atoms): 437 to 475 s each on 16 vCPUs (AMD EPYC).", "a film's HSE06 single point in VASP, after one in r²SCAN+rVV10, 2 runs (36 to 39 atoms): 1,343 to 1,885 s each on 32 vCPUs (AMD EPYC).", "a crystal's single points in VASP, in r²SCAN+rVV10, r²SCAN, PBEsol and the LDA, with Bader's charges by critic2 (12 atoms): 192 s on 8 vCPUs (AMD EPYC).", "a crystal's one-shot HSE06 single point in VASP, after one in r²SCAN+rVV10, 3 runs (12 atoms): 125 to 210 s each on 8 vCPUs (AMD EPYC).", "a crystal's HSE06 single point in VASP, after one in r²SCAN+rVV10 (12 atoms): 576 s on 16 vCPUs (Intel Xeon).", "a crystal's single points in VASP, in r²SCAN+rVV10, r²SCAN, PBEsol and the LDA, with Bader's charges by critic2, 2 runs (12 atoms): 215 to 322 s each on 16 vCPUs (AMD EPYC).", "a crystal's HSE06 single point in VASP, after one in r²SCAN+rVV10, 2 runs (12 atoms): 929 to 1,308 s each on 32 vCPUs (AMD EPYC).", "a molecule's r²SCAN+rVV10 relaxation in VASP, and its single points in the other functionals (3 atoms): 457 s on 16 vCPUs (AMD EPYC)."]}